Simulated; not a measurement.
{"formula": "Hg2CdF8", "space_group": "P-1", "property": "refractive index and optical absorption", "method": {"name": "r²SCAN+rVV10 by independent particles, moved to HSE06's gap, without excitons, local fields, phonons or spin–orbit coupling", "program": "dft", "known_error": "We have no test on magnets, and in our tests on 54 other crystals with direct gaps over 1.2 eV, it missed the refractive index measured below the gap by 3% on average."}, "notes": ["The onsets share the error of HSE06's gap. We have no test on such magnets, and in our tests on 44 magnetic insulators of 3d metals HSE06 missed the measured gap by 0.7 eV on average.", "The remaining notes are on the crystal's structure and ground state.", "r²SCAN+rVV10 can choose the wrong magnetic order, or give one to a crystal that really has none."], "caution": "Some of these results are doubtful; see the notes after them.", "structure": {"cell": {"a": 4.94, "b": 5.889, "c": 5.893, "alpha": 72.22, "beta": 78.49, "gamma": 79.47}, "sites": [["Hg", "2i", 0.2952, 0.3476, 0.3372], ["Cd", "1a", 0, 0, 0], ["F", "2i", 0.242, 0.6364, 0.0336], ["F", "2i", 0.25, 0.054, 0.638], ["F", "2i", 0.2338, 0.5771, 0.5516], ["F", "2i", 0.31, 0.1258, 0.1269]], "relaxed_in": "r²SCAN+rVV10", "starting_structure": "a calculated one from the Alexandria database"}, "values": {"refractive_index_at_long_wavelengths": 2.08, "electronic_permittivity": 4.34, "refractive_index_at_589_nm": 3.95, "refractive_index_at_589_nm_by_polarisation": {"perpendicular to the bc plane": 2.04, "at 16° from b": 3.37, "at 34° from c": 5.59}, "birefringence_at_long_wavelengths": 0.759, "birefringence_at_589_nm": 3.553, "abbe_number": null, "onset_of_direct_absorption_at_1_per_μm_eV": 2.03, "onset_above_band_gap_eV": 0.19, "onset_of_direct_absorption_at_10_per_μm_eV": 2.1, "direct_absorption_at_589_nm_per_μm": 11, "efficiency_of_an_ideal_solar_cell_0.5_μm_thick_by_direct_absorption_percent": 16.9}, "ground_state": {"method": "r²SCAN+rVV10", "program": "dft", "energy_above_hull_meV_per_atom": 55, "magnetic_order": "antiferromagnetic"}, "notes_on_the_results": {"notes": ["Every transition is moved up by 1.25 eV, which makes the least direct gap 2.00 eV, as in HSE06. The band gap in HSE06 is 1.83 eV, and without phonons nothing is absorbed between the two.", "The transition across r²SCAN+rVV10's least direct gap is forbidden or nearly so: its Kane energy 2|p|²/m is under 0.01 eV. No transition at that point up to 3.0 eV higher has a mean Kane energy of 1 eV.", "The polarisations' onsets lie close together: their spread, from where one reaches 1 per μm to where all do, is 0.06 eV.", "Up to 9 eV, the mean ε₂, smoothed by 0.1 eV, has peaks of 11 at 2.2 eV, 2.2 at 3.1 eV and 3.8 at 4.0 eV.", "Light of 589 nm lies above the direct gap, so the index there is the real part of a complex one, which we haven't tested and which can change fast with the wavelength. The mean index doesn't rise from 656 nm to 486, where it is 2.70 and 1.33, so it has no Abbe number.", "Sunlight (AM1.5G) offers 18.7 mA/cm² above the band gap of 1.83 eV, of which a film 500 nm thick on a mirror, with no reflection at its front, absorbs 12.0 by direct transitions. With only the radiative loss of a perfect absorber with that gap, a film's efficiency would be 16.9%. That is as uncertain as the absorption near the edge.", "The shift exceeds the gap that it corrects, so the strength of the absorption near the edge is uncertain. Where that absorption is strong, the index is uncertain too, even at long wavelengths. In a magnet one shift for all transitions is crude, and those within an ion's own shell, which colour many such crystals, are missing. Local fields would lower the index and the absorption most for light polarised perpendicular to its layers. In our tests on four layered semiconductors, that index less the one within the layers was 0.2 to 0.6 too high, so a large birefringence may be half the real one, and a small one many times too small or of the wrong sign. If p, d or f levels of Hg form a band edge, spin–orbit coupling mixes them, which can brighten a weak or forbidden transition, though not one that parity forbids.", "The remaining notes are on the crystal's structure and ground state.", "At its size, the gap in r²SCAN+rVV10 is typically 20 to 40% too narrow, by our tests, and can be under half the real one."]}, "run_times": {"this_property": ["HSE06 single point with band energies (22 atoms, 24 k-points, bands at 6 k-points, spin-polarised): 77 s on 16 vCPUs (Intel Xeon).", "r²SCAN+rVV10 single point with independent-particle optics (22 atoms, 140 k-points, 70-point k-mesh for the optics, 184 bands, k·p interpolation between the k-points, spin-polarised): 90 s on 16 vCPUs (Intel Xeon).", "r²SCAN+rVV10 single point with independent-particle optics (22 atoms, 140 k-points, 1 k-point for the optics, 29 empty bands, spin-polarised): 75 s on 16 vCPUs (Intel Xeon).", "Together these used 65 vCPU-minutes."]}}